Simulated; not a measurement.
{"formula": "InN", "space_group": "P6_3mc", "property": "a dopant's or impurity's charge states, levels and formation energy", "of": {"defect": "Ir on In's site"}, "series": ["Guests on In's site in InN (P6_3mc)", "Ir on In's site in different crystals"], "results": {"r²SCAN": {"method": {"name": "r²SCAN supercell at one k-point, searched from several starting structures in PBEsol, corrected for its size, and set against HSE06's band edges, with the energies of the states that are stable or nearly so from a larger supercell of 140 atoms at four k-points", "program": "VASP 6.6.1 for the supercells and the alignment of the band edges, and our DFT code for the host's permittivities, gap in HSE06 and competing phases, with our own scripts for the search, the relaxations and the size correction", "known_error": "As it's run here, against 33 measured levels of 4d and 5d metals on a site (21 in Si or Ge), this method was 0.18 eV off on average, or 14% of the gap (35% at worst), and mostly too high, where guessing mid-gap is 26% off. Any that it didn't find in the gap (5) count as at its edge. That passed our mark. For impurities of all sorts it missed our pass mark in Ge, since it lacked over a fifth of the levels and it often mistook the change from one guest to another: 29 levels were 24% of the gap off on average, and mostly too high. The tests of the method as it's run here weren't blind: the calculation, and our rules for which values count, were refined after results on those cases had been seen, though nothing was fitted to them. Formation energies were checked only for 8 interstitial 3d metals in Si, and were 0.43 eV (16%) from measured ones on average, and mostly too low.", "formation_energies": "They are VASP's, all lowered by 0.10 eV, which is our DFT code's difference from it on single points at a charge of +2, each with its own elements. That is because VASP's PAW files here are lighter."}, "values": {"host_band_gap_in_HSE06_eV": 0.68, "stable_charges": [3, 2, 1, 0], "transition_levels": [{"charges": "+3/+2", "above_valence_band_eV": 0.08, "below_conduction_band_eV": 0.6}, {"charges": "+2/+1", "rests_on": "a hydrogen-like model with r²SCAN's band mass", "above_valence_band_eV": 0.66, "below_conduction_band_eV": 0.02, "kind": "shallow donor"}, {"charges": "+1/0", "rests_on": "a hydrogen-like model with r²SCAN's band mass", "above_valence_band_eV": 0.67, "below_conduction_band_eV": 0.01, "kind": "shallow donor"}], "formation_energy_with_fermi_level_at_valence_band_top_eV": {"+4": 2.41, "+3": 2.06, "+2": 2.13, "+1": 2.79, "0": 3.46}, "formation_energy_with_fermi_level_in_mid_gap_eV": 2.81, "growth_for_these_energies": {"chemical_potentials_from_elements_at_0_K_eV": {"Ir": -1.17, "In": 0.0}, "in_equilibrium_with": ["elemental In", "solid Ir₂In₉ (structure by analogy)"]}, "unpaired_electrons": {"+3": 1, "+2": 0}}, "bader_charges": {"method": "Bader's partition of r²SCAN's density in our DFT code, on VASP's structures and spins, in units of e. They are usually much smaller than formal charges.", "by_the_cell's_charge": {"+3": {"guest": 1.45, "atom_that_it_replaces": 1.56, "nearest_neighbours": [{"element": "N", "count": 4, "mean_charge": -1.22, "in_the_perfect_crystal": -1.55}]}, "+2": {"guest": 1.32, "atom_that_it_replaces": 1.56, "nearest_neighbours": [{"element": "N", "count": 4, "mean_charge": -1.28, "in_the_perfect_crystal": -1.55}]}}}, "second_code": {"method": "Our DFT code repeated the stable states in r²SCAN as single points on VASP's structures and spins, with its own PAW files and its own energies of the elements. It then searched each for a lower electronic state, with the spin free and the atoms held. The structures, the band edges, any change in a larger supercell and any hydrogen-like estimate are taken from the first calculation, so those aren't checked.", "levels_above_valence_band": {"(+3/+2)": {"VASP_eV": 0.08, "dft_eV": 0.15, "difference_as_percent_of_the_gap": 10.3}}, "formation_energy_from_the_elements_in_mid_gap": {"VASP_eV": 1.75, "dft_eV": 1.64, "difference_as_percent": -6.0}, "search_by_charge": {"+3": "It found no state more than 0.05 eV lower.", "+2": "It found no state more than 0.05 eV lower."}}}, "HSE06": {"method": {"name": "HSE06 supercell at one k-point, with the atoms relaxed from where r²SCAN left them after a search in PBEsol, and corrected for its size, with r²SCAN's changes of energy in a larger supercell of 140 atoms at four k-points", "program": "Our DFT code, after the semilocal runs in VASP 6.6.1, with our own scripts for the search, the relaxations and the size correction", "known_error": "As it's run here, against 33 measured levels of 4d and 5d metals on a site (21 in Si or Ge), this method was 0.12 eV off on average, or 10% of the gap (32% at worst), and mostly too high, where guessing mid-gap is 26% off. Any that it didn't find in the gap (6) count as at its edge. That passed our mark. For impurities of all sorts it missed our pass mark in Ge, since it lacked over a fifth of the levels and it often mistook the change from one guest to another: 30 levels were 24% of the gap off on average, and mostly too high. The tests of the method as it's run here weren't blind: the calculation, and our rules for which values count, were refined after results on those cases had been seen, though nothing was fitted to them."}, "values": {"host_band_gap_eV": 0.68, "stable_charges": [2, 1, 0], "transition_levels": [{"charges": "+2/+1", "rests_on": "a hydrogen-like model with r²SCAN's band mass", "above_valence_band_eV": 0.66, "below_conduction_band_eV": 0.02, "kind": "shallow donor"}, {"charges": "+1/0", "rests_on": "a hydrogen-like model with r²SCAN's band mass", "above_valence_band_eV": 0.68, "below_conduction_band_eV": 0.0, "kind": "shallow donor"}]}}, "DD-RSH-CAM": {"method": {"name": "DD-RSH-CAM supercell at one k-point, with the atoms relaxed from where r²SCAN left them after a search in PBEsol, and corrected for its size, with r²SCAN's changes of energy in a larger supercell of 140 atoms at four k-points", "program": "Our DFT code, after the semilocal runs in VASP 6.6.1, with our own scripts for the search, the relaxations and the size correction", "known_error": "As it's run here, against 31 measured levels of 4d and 5d metals on a site (21 in Si or Ge), this method was 0.17 eV off on average, or 13% of the gap (32% at worst), and mostly too high, where guessing mid-gap is 25% off. Any that it didn't find in the gap (6) count as at its edge. That passed our mark. It gave no value for 2 more. For impurities of all sorts it missed our pass mark in Ge, since it lacked over a fifth of the levels and it often mistook the change from one guest to another: 30 levels were 23% of the gap off on average, and mostly too high. The tests of the method as it's run here weren't blind: the calculation, and our rules for which values count, were refined after results on those cases had been seen, though nothing was fitted to them."}, "values": {"host_band_gap_eV": 0.68, "stable_charges": [2, 1, 0], "transition_levels": [{"charges": "+2/+1", "rests_on": "a hydrogen-like model with r²SCAN's band mass", "above_valence_band_eV": 0.66, "below_conduction_band_eV": 0.02, "kind": "shallow donor"}, {"charges": "+1/0", "rests_on": "a hydrogen-like model with r²SCAN's band mass", "above_valence_band_eV": 0.68, "below_conduction_band_eV": 0.0, "kind": "shallow donor"}]}}}, "agreement": "The functionals r²SCAN, HSE06 and DD-RSH-CAM agree that this defect can turn positive (a donor level), but not on its charges: in r²SCAN it is stable at a charge of +3, +2, +1 and 0; in HSE06 and DD-RSH-CAM at +2, +1 and 0. A level counts here however deep it is, and needn't dope the crystal. Of the levels that can be compared, (+1/0) differs most: r²SCAN, HSE06 and DD-RSH-CAM make it shallow by the same hydrogen-like model, and differ by 1% of the gap. These results aren't independent: the hybrids start from r²SCAN's structures and spins, or from each other's, and try no other charge, and r²SCAN takes HSE06's band edges.", "formation_energy_from_the_elements_in_mid_gap": {"about": "The guest comes from its element at 0 K, and any atom that it replaces returns to its own, so no compound limits their chemical potentials. The Fermi level is in the middle of HSE06's gap, and each method has its own lowest charge there. The elements have r²SCAN's structures and magnetic orders in each method, but for weak moments and moves worth under 0.05 eV, and any change that r²SCAN found in a larger supercell is added in each. Unless it's noted otherwise, the r²SCAN and rev-vdW-DF2 values are VASP's, shifted by our DFT code's difference from it on single points in r²SCAN. The HSE06 value comes from the same code and supercells as its levels, with no dispersion forces. The rev-vdW-DF2 value comes from single points in VASP on r²SCAN's structures and spins, at each charge within 0.5 eV of the lowest in r²SCAN. HSE06's and rev-vdW-DF2's formation energies haven't been checked against measurements. HSE06's value rests on elemental Ir, and a hybrid is poorly suited to a metal with partly filled d bands.", "r²SCAN": {"program": "VASP, shifted towards our DFT code", "charge": 2, "energy_eV": 1.64}, "HSE06": {"program": "our DFT code", "charge": 2, "energy_eV": 1.68, "by_charge_with_fermi_level_at_valence_band_top_eV": {"+2": 1.0}}, "rev-vdW-DF2": {"program": "VASP, shifted towards our DFT code", "charge": 2, "energy_eV": 1.45}, "agreement": {"on_the_sign": "they agree", "spread_eV": 0.23, "spread_as_percent_of_the_mean_size": 14}}, "explaining_quantities": {"about": "These are for the first supercell, and the charges that came out stable, except those whose energy is only an estimate. Each functional relaxes from the last one's structure, and stops once it's predicted to gain under 8 meV more (16 in r²SCAN, after its first step), so distances may be a few hundredths of an Å off its own minimum, or still the last one's. One k-point can split bonds that should be equal, by as much as 6% for a soft centre in a narrow gap, and so a splitting of that size doesn't show a real distortion. A guest's move off its site may be false too. Orbitals are Kohn–Sham ones at the supercell's one k-point, which misses the band edges, and count from that functional's own valence-band top with no correction for the cell's charge, so they aren't transition levels. The nearest atoms needn't all be bonded.", "host_band_edges_on_r²SCAN's_structure_with_the_mean_potentials_aligned": {"r²SCAN": {"valence_band_top_eV": 0.0, "conduction_band_bottom_eV": 0.08}, "HSE06": {"valence_band_top_eV": -0.49, "conduction_band_bottom_eV": 0.19}}, "host_static_permittivity_in_HSE06_principal_values": [12.0, 12.0, 13.5], "r²SCAN": {"moments_and_shares": "within VASP's atomic spheres", "nearest_atoms_of_the_replaced_atom_Å": {"N": [2.16, 2.16, 2.16, 2.17]}, "by_charge": {"+3": {"nearest_atoms_Å": {"N": [1.91, 1.92, 1.92, 1.93]}, "guest_off_its_site_Å": 0.03, "largest_move_of_a_host_atom_Å": 0.26, "the_cell's_moment_μB": 1, "moment_on_the_guest_μB": 0.36, "highest_filled_orbital": {"eV": -0.07, "percent_on_the_guest": 40}, "lowest_empty_orbital": {"eV": 0.25, "percent_on_the_guest": 42}}, "+2": {"nearest_atoms_Å": {"N": [1.95, 1.95, 1.95, 1.97]}, "guest_off_its_site_Å": 0.04, "largest_move_of_a_host_atom_Å": 0.23, "the_cell's_moment_μB": 0, "highest_filled_orbital": {"eV": 0.14, "percent_on_the_guest": 43}, "lowest_empty_orbital": {"eV": 1.05, "percent_on_the_guest": 19}}}}, "HSE06": {"moments_and_shares": "Hirshfeld's and Voronoi's, in our DFT code", "nearest_atoms_of_the_replaced_atom_Å": {"N": [2.16, 2.16, 2.16, 2.17]}, "by_charge": {"+2": {"nearest_atoms_Å": {"N": [1.93, 1.94, 1.94, 1.96]}, "guest_off_its_site_Å": 0.05, "largest_move_of_a_host_atom_Å": 0.25, "the_cell's_moment_μB": 0, "highest_filled_orbital": {"eV": 0.03, "percent_on_the_guest": 28}, "lowest_empty_orbital": {"eV": 1.69, "percent_on_the_guest": 9}}}}, "DD-RSH-CAM": {"moments_and_shares": "Hirshfeld's and Voronoi's, in our DFT code", "nearest_atoms_of_the_replaced_atom_Å": {"N": [2.16, 2.16, 2.16, 2.17]}, "by_charge": {"+2": {"nearest_atoms_Å": {"N": [1.93, 1.93, 1.93, 1.95]}, "guest_off_its_site_Å": 0.04, "largest_move_of_a_host_atom_Å": 0.26, "the_cell's_moment_μB": 0, "highest_filled_orbital": {"eV": -0.06, "percent_on_the_guest": 24}, "lowest_empty_orbital": {"eV": 1.88, "percent_on_the_guest": 7}}}}}, "structure": {"host": {"relaxed_in": "r²SCAN", "relaxed_by": "our DFT code", "cell": {"a": 3.547, "c": 5.722}, "sites": [["In", "2b", "1/3", "2/3", 0], ["N", "2b", "1/3", "2/3", 0.3794]], "starting_structure": "a measured one from the Crystallography Open Database"}, "defect_in_r²SCAN": {"supercell_vectors_Å": [[10.642, 0.0, 0.0], [5.321, 9.217, 0.0], [0.0, 0.0, 11.444]], "the_16_nearest_atoms_from_the_guest_by_charge_Å": {"+3": [["N", -1.58, -0.91, -0.56], ["N", 1.6, -0.88, -0.6], ["N", 0.04, 1.82, -0.61], ["N", 0.02, 0.0, 1.93], ["In", 0.0, 2.03, -2.9], ["In", 1.76, -1.02, -2.89], ["In", -1.76, -1.02, -2.9], ["N", 0.0, -0.01, -3.55], ["In", 0.0, 2.11, 2.87], ["In", 1.83, -1.06, 2.87], ["In", -1.83, -1.06, 2.88], ["In", -3.57, 0.06, 0.04], ["In", -1.74, -3.13, 0.04], ["In", -1.81, 3.1, 0.04], ["In", 1.78, -3.13, 0.04], ["In", 1.85, 3.09, 0.05]], "+2": [["N", -1.61, -0.93, -0.59], ["N", 1.62, -0.92, -0.58], ["N", 0.01, 1.86, -0.59], ["N", 0.01, 0.0, 1.97], ["In", 0.01, 2.03, -2.85], ["In", -1.75, -1.02, -2.86], ["In", 1.77, -1.02, -2.85], ["N", 0.01, -0.01, -3.54], ["In", -1.79, -1.04, 2.87], ["In", 0.01, 2.08, 2.87], ["In", 1.81, -1.04, 2.87], ["In", -3.56, 0.04, 0.06], ["In", -1.74, -3.11, 0.06], ["In", -1.8, 3.08, 0.06], ["In", 1.77, -3.11, 0.06], ["In", 1.83, 3.07, 0.06]]}}}, "notes": {"on all the methods": ["Charges from +4 to −2 were calculated, in a supercell of 72 atoms whose images lie 10.6 Å apart. There, at one mean-value k-point, away from Γ, VASP relaxed 42 defect structures with PBEsol, and then, with r²SCAN, the best at each charge that the defect held. A relaxation stops, often at its first step in the second functional, once it is predicted to gain under 4 meV more in the first or 8 meV in the second (16 after its first step), and that gain is counted. One that runs out of steps may have up to 50 meV left. The size correction (after Kumagai and Oba) uses a static permittivity of 12.0 to 13.5 by axis, from our DFT code's perturbation theory with HSE06. That permittivity may not be converged. Of the structures in PBEsol, 12 began from random distortions, at charges of +4, +3 and +2. Where PBEsol left other forms near the best there, the lowest few were relaxed in r²SCAN too. That stage found no clearly lower state that is counted.", "An electron that might trap itself beside it wasn't sought.", "With so narrow a gap in r²SCAN the bands are far from parabolic, so the band mass is rough, and so is a shallow level's depth.", "Only the nearest neighbours are listed, so longer bonds may be left out.", "Every value leaves out spin–orbit coupling. It is strong in the 5d shell of Ir, so any level or spin that involves that shell is less sure.", "The host was relaxed with its symmetry kept. On a coarser k-mesh that both codes took, VASP's gap with the supercell's PAW files differs from our DFT code's in HSE06 by −0.010 eV (−1.4%), and in DD-RSH-CAM by +0.002 eV (+0.3%).", "DD-RSH-CAM's share of exact exchange comes from the electronic permittivity in HSE06, since r²SCAN nearly closes the gap, and wasn't made self-consistent. Fitted to the screening in the random-phase approximation on r²SCAN's bands, its inverse range is 1.35 Å⁻¹.", "The search can still miss a lower structure. In 91 settled defects of a random sample, twelve further random starting structures at each charge that they held lowered the least energy at some Fermi level by over 0.1 eV in 11, in r²SCAN's first supercell. The median of those falls was 0.4 eV (17% of the gap), and the largest 1.9 eV. Counting unstable charges too, 27 of 424 states fell by over 0.1 eV. This record's values include no such further random structures.", "To scale any error here, 0.1 eV is 15% of this crystal's gap in HSE06. The tests and other runs of ours that the methods' notes cite mostly used earlier builds of the programs."], "on r²SCAN": ["Aligned by the mean electrostatic potential, HSE06's valence-band top lies 0.49 eV below r²SCAN's, and its conduction-band bottom 0.11 eV above r²SCAN's, whose gap is 0.08 eV with the supercell's settings. Unless it is said below, a deep level stays put while those edges move, so its depth changes by that edge's shift.", "With r²SCAN, VASP also relaxed the states that are stable or nearly so in a larger supercell, of 140 atoms whose images lie 13.6 Å apart, and corrected them likewise. That changed their energies by −0.05 eV at +3 and −0.04 eV at +2. In that cell they and the perfect crystal were last relaxed with four k-points in place of one, which by itself changed their energies by up to 0.02 eV. The results include those changes, while the structures are the first cell's. Any other charge takes the change of the nearest one that was repeated. Counting from the valence-band top, the first cell alone gave (+3/+2) at 0.07 eV; (+2/+1) shallow, about 0.021 eV from the conduction-band bottom by a hydrogen-like model; (+1/0) shallow, under 0.01 eV from the conduction-band bottom by a hydrogen-like model.", "The level (+2/+1) is shallow: no deeper state of its electron was found by a search that began in PBEsol, and a hydrogen-like model with a calculated band mass of 0.062 free-electron masses binds it by roughly 0.021 eV. The level (+1/0) is shallow: no deeper state of its electron was found by a search that began in PBEsol, and a hydrogen-like model with a calculated band mass of 0.062 free-electron masses binds it by under 0.01 eV.", "At a charge of +2, it has 4 N at 1.96 Å, where In had 4 N at 2.16 Å. At a charge of +3, with one unpaired electron and 42% of the atoms' spin on one Ir, it has 4 N at 1.92 Å, where In had 4 N at 2.16 Å.", "By these energies the crystal can't form from N₂ at 1000 K and 1 bar (−1.03 eV for N), so the growth that needs the least of that gas is taken, whether or not it is the best.", "Where Ir has a partly filled d or f shell, its levels are less sure, since r²SCAN misplaces such a shell. That near the valence-band top, and at so high a charge, (+3/+2) may not lie in the gap at all, given the error of the correction for the cell's size. No search was made for a distortion that traps its electron on the host's atoms, and one so light is taken to stay free.", "With the Fermi level at the valence-band top, the formation energy is 9.66 eV at a charge of −2. By these runs that charge is never stable, and in a larger cell the defect may not keep it.", "At a charge of +4, where it isn't stable, the last carriers may be the band's own, which only so small a cell holds near the defect. The size correction reaches 1.9 eV in the first supercell, so the energy at a charge of +4 is less sure. The level (+3/+2) lies inside r²SCAN's own valence band, and would leave the gap if it moved with that edge to HSE06's.", "The chemical potentials rest on energies at 0 K in r²SCAN, by our DFT code, of the elements, the host and any competing phases, each relaxed within its symmetry and searched for lower magnetic states in small cells. Those phases were picked from lists of known and predicted crystals by earlier calculations and learned potentials' estimates, so one may have been missed. Unmeasured cells that seem to be only the host with a little of the guest weren't counted.", "The potentials depend on a compound of which our lists have no measured structure. If it isn't really so stable, the defect would usually cost less."], "on HSE06": ["Our DFT code then relaxed the perfect cell and six of the defect's structures in HSE06, on the same lattice. The perfect cell's atoms hardly moved. The valence-band top and the gap of 0.68 eV are HSE06's by our DFT code for the crystal's own cell, whose atoms were relaxed likewise, but on a k-mesh and with its symmetry kept. That hardly changed the gap.", "At each structure's end our DFT code searched for a lower electronic state, with the net spin free. The atoms were held in that search, so it can miss a state that is lower only once they have moved. For the states that count it found none more than 0.03 eV lower.", "With r²SCAN, VASP also relaxed the states that are stable or nearly so in a larger supercell, of 140 atoms whose images lie 13.6 Å apart, and corrected them likewise. That changed their energies by −0.05 eV at +3 and −0.04 eV at +2. In that cell they and the perfect crystal were last relaxed with four k-points in place of one, which by itself changed their energies by up to 0.02 eV. HSE06 wasn't run in that cell, and its energies at those charges are given the same changes. Any other charge takes the change of the nearest one that was repeated.", "As the Fermi level rises through the gap, the defect's charge goes from +2 to +1, then 0. (+2/+1) is shallow: no deeper state of its electron was found, and a hydrogen-like model with a calculated band mass of 0.062 free-electron masses binds it by roughly 0.021 eV. (+1/0) is shallow: no deeper state of its electron was found, and a hydrogen-like model with a calculated band mass of 0.062 free-electron masses binds it by under 0.01 eV. No negative state was found to be stable in the gap.", "Counting from the valence-band top, the study from r²SCAN's energies, in the same gap, has (+3/+2) at 0.08 eV; (+2/+1) shallow, about 0.021 eV from the conduction-band bottom by a hydrogen-like model; (+1/0) shallow, under 0.01 eV from the conduction-band bottom by a hydrogen-like model.", "At a charge of +2, it has 4 N at 1.93 to 1.96 Å, where In had 4 N at 2.16 Å.", "In HSE06 some of the charge is in a band at a charge of −2, so that state is left out.", "The defect's own relaxation in HSE06 gained 0.09 eV at +4, 0.04 eV at +3, 0.02 eV at +2 and 0.02 eV at +1.", "Where Ir has a partly filled d or f shell, its levels are less sure, since its starting structures and spins come from semilocal functionals, and a hybrid too can misplace such a shell. No search was made for a distortion that traps its electron on the host's atoms, and one so light is taken to stay free.", "A shallow level's depth isn't the hybrid's own, since the model takes the mass and permittivity that the study in r²SCAN used."], "on DD-RSH-CAM": ["Our DFT code then relaxed the perfect cell and six of the defect's structures in DD-RSH-CAM, on the same lattice. The perfect cell's atoms hardly moved. The valence-band top and the gap of 0.68 eV are DD-RSH-CAM's by our DFT code for the crystal's own cell, whose atoms were relaxed likewise, but on a k-mesh and with its symmetry kept. That hardly changed the gap. DD-RSH-CAM's share of exact exchange falls from 100% at short range to 14% at long range, which is the inverse of the crystal's electronic permittivity, and is half way between at 0.4 Å.", "At each structure's end our DFT code searched for a lower electronic state, with the net spin free. The atoms were held in that search, so it can miss a state that is lower only once they have moved. For the states that count it found none more than 0.03 eV lower.", "With r²SCAN, VASP also relaxed the states that are stable or nearly so in a larger supercell, of 140 atoms whose images lie 13.6 Å apart, and corrected them likewise. That changed their energies by −0.05 eV at +3 and −0.04 eV at +2. In that cell they and the perfect crystal were last relaxed with four k-points in place of one, which by itself changed their energies by up to 0.02 eV. DD-RSH-CAM wasn't run in that cell, and its energies at those charges are given the same changes. Any other charge takes the change of the nearest one that was repeated.", "As the Fermi level rises through the gap, the defect's charge goes from +2 to +1, then 0. (+2/+1) is shallow: no deeper state of its electron was found, and a hydrogen-like model with a calculated band mass of 0.062 free-electron masses binds it by roughly 0.021 eV. (+1/0) is shallow: no deeper state of its electron was found, and a hydrogen-like model with a calculated band mass of 0.062 free-electron masses binds it by under 0.01 eV. No negative state was found to be stable in the gap.", "Counting from the valence-band top, the study from r²SCAN's energies, in HSE06's gap of 0.7 eV, has (+3/+2) at 0.08 eV; (+2/+1) shallow, about 0.021 eV from the conduction-band bottom by a hydrogen-like model; (+1/0) shallow, under 0.01 eV from the conduction-band bottom by a hydrogen-like model. That puts (+3/+2) 0.60 eV below HSE06's conduction-band bottom.", "At a charge of +2, it has 4 N at 1.93 to 1.95 Å, where In had 4 N at 2.16 Å.", "In DD-RSH-CAM some of the charge is in a band at a charge of −2, so that state is left out.", "The defect's own relaxation in DD-RSH-CAM gained 0.11 eV at +4, 0.05 eV at +3, 0.02 eV at +2 and 0.02 eV at +1.", "Where Ir has a partly filled d or f shell, its levels are less sure, since its starting structures and spins come from semilocal functionals, and a hybrid too can misplace such a shell. No search was made for a distortion that traps its electron on the host's atoms, and one so light is taken to stay free.", "A shallow level's depth isn't the hybrid's own, since the model takes the mass and permittivity that the study in r²SCAN used."]}, "run_times": ["HSE06 single point, with a search for lower states, in our DFT code (72 atoms): 283 s on 8 vCPUs (AMD EPYC).", "HSE06 relaxation, with a search for lower states, in our DFT code, 7 runs (72 atoms): 118 to 2,372 s each on 8 vCPUs (AMD EPYC, Intel Xeon).", "HSE06 band edges of the host in our DFT code (4 atoms): 7 s on 16 vCPUs (AMD EPYC).", "HSE06 relaxation of the host's own cell in our DFT code (4 atoms): 11 s on 8 vCPUs (AMD EPYC).", "DD-RSH-CAM single point, with a search for lower states, in our DFT code (72 atoms): 389 s on 8 vCPUs (AMD EPYC).", "DD-RSH-CAM relaxation, with a search for lower states, in our DFT code, 7 runs (72 atoms): 257 to 4,519 s each on 8 vCPUs (AMD EPYC, Intel Xeon).", "DD-RSH-CAM band edges of the host in our DFT code, 2 runs (4 atoms): 10 to 19 s each on 16 vCPUs (AMD EPYC, Intel Xeon).", "DD-RSH-CAM relaxation of the host's own cell in our DFT code (4 atoms): 12 s on 8 vCPUs (AMD EPYC).", "HSE06 single point of a reference in our DFT code, 2 runs (1 atoms): 24 to 52 s each on 8 vCPUs (AMD EPYC).", "r²SCAN single point, with a search for lower states, in our DFT code, 3 runs (72 atoms): 191 to 250 s each on 8 vCPUs (Intel Xeon).", "r²SCAN single point of a reference in our DFT code, 2 runs (1 atoms): 4 to 5 s each on 8 vCPUs (AMD EPYC)."]}